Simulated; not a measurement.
{"formula": "Ni6Sb2P", "space_group": "P-62m", "property": "relaxed structure and formation energy", "method": {"name": "r²SCAN", "program": "dft", "known_error": "On compounds other than oxides and halides in our tests, it missed measured formation enthalpies by 0.06 eV per atom and volumes by 1.6% on average. Its competing phases and elements may have used any of our builds. Put on one zero, their energies agreed within 0.13 meV per atom in nine of ten, but about one magnetic run in fifty ended in another state."}, "notes": ["A learned potential took the relaxation's first steps, and DFT finished it. No distortion of lower symmetry was looked for, except any that an order of spins or orbitals brings, so the crystal may be unstable against one.", "The values with spin–orbit coupling rest on a further run, with no atom moved. All the others leave it out.", "The hull is built from a list of measured and predicted phases of these elements, in the same method. Most of those were relaxed by a learned potential and then loosely by DFT, which in a few left the potential's cell as it was.", "In our tests the cohesive energies of 22 transition metals missed by 0.4 eV per atom on average, and a compound carries its elements' errors in proportion.", "The states at the Fermi level are averaged over about 0.1 eV.", "A label such as Ni1 counts that element's sites, in the structure's order.", "Our list of phases has no other structure of this formula, so none was compared."], "values": {"formation_energy_eV_per_atom": -0.197, "energy_above_hull_meV_per_atom": 111, "cohesive_energy_eV_per_atom": 4.24, "band_gap_eV": 0.0, "states_at_fermi_level_per_eV_per_atom": 0.67, "unenhanced_sommerfeld_coefficient_mJ_per_K2_per_mol_of_atoms": 1.58, "density_g_per_cm3": 8.62, "volume_Å3_per_atom": 13.41, "magnetic_order": "none", "formation_energy_with_spin_orbit_eV_per_atom": -0.195, "band_gap_with_spin_orbit_eV": 0.0, "states_at_fermi_level_with_spin_orbit_per_eV_per_atom": 0.67, "dimensions_of_bonding": 3, "is_polar": false, "nearest_neighbours_Å": {"Ni–P": 2.25, "Ni–Sb": 2.5}, "neighbours": {"Ni1": "2 P at 2.27 Å, 2 Sb at 2.50 Å and 6 Ni (2 at 2.54 and 4 at 2.63 Å)", "Ni2": "1 P at 2.25 Å, 4 Ni at 2.63 Å and 4 Sb at 2.68 Å", "Sb": "9 Ni (3 at 2.50 and 6 at 2.68 Å)", "P": "9 Ni (3 at 2.25 and 6 at 2.27 Å) [PNi₉ tricapped trigonal prism]"}, "shortest_distances_of_other_pairs_Å": {"Sb–Sb": 3.48}, "lowest_mixture_of_other_formulas": [{"formula": "Ni3P", "space_group": "I-4", "share_of_atoms": 0.444, "formation_energy_eV_per_atom": -0.438, "structure_is_from": "the Materials Project"}, {"formula": "NiSb", "space_group": "P6_3/mmc", "share_of_atoms": 0.444, "formation_energy_eV_per_atom": -0.255, "structure_is_from": "the Materials Project"}, {"formula": "Ni", "share_of_atoms": 0.111}], "energy_above_that_mixture_meV_per_atom": 111}, "structure": {"cell": {"a": 6.333, "c": 3.475}, "sites": [["Ni", "3f", 0.2316, 0, 0], ["Ni", "3g", 0.6448, 0, 0.5], ["Sb", "2c", "1/3", "2/3", 0], ["P", "1b", 0, 0, 0.5]], "relaxed_in": "r²SCAN", "before_relaxation": {"source": "a calculated one from the Alexandria database", "space_group": "P-62m", "cell": {"a": 6.429, "c": 3.459}, "sites": [["Ni", "3f", 0.2328, 0, 0], ["Ni", "3g", 0.6444, 0, 0.5], ["Sb", "2c", "1/3", "2/3", 0], ["P", "1b", 0, 0, 0.5]]}}, "notes_on_the_results": {"notes": ["The formation energy is relative to ferromagnetic fcc Ni, rhombohedral Sb and black P (measured enthalpies usually start from red P or else from white P, which lies higher).", "No lower state came from starting with parallel or opposed spins."]}, "run_times": {"relaxation_and_ground_state": ["The learned potential PET-OMat, first guess at the structure, which DFT may not use (9 atoms): 8 s on 4 vCPUs (Intel Xeon).", "r²SCAN single point, 9 runs (9 atoms): from 13 s (112 k-points, spin-polarised) to 49 s (360 k-points, spin-polarised, light settings) on 4 vCPUs (Intel Xeon), summing to 4.0 min.", "r²SCAN single point, 2 runs (18 atoms, 180 k-points, spin-polarised, light settings): 11 to 18 s each on 16 vCPUs (AMD EPYC).", "r²SCAN relaxation (9 atoms, 396 k-points, 7 steps): 29 s on 4 vCPUs (Intel Xeon).", "r²SCAN relaxation (9 atoms, 896 k-points, 5 steps): 11 s on 16 vCPUs (AMD EPYC).", "r²SCAN single point with band energies (9 atoms, 539 k-points, bands at 184 k-points): 7 s on 16 vCPUs (AMD EPYC).", "r²SCAN single point with density of states (9 atoms, 225 k-points, 1,800-point k-mesh for the density of states): 30 s on 4 vCPUs (Intel Xeon).", "r²SCAN+SOC single point with density of states (9 atoms, 225 k-points, 1,800-point k-mesh for the density of states): 19 s on 16 vCPUs (AMD EPYC).", "Together these used 38 vCPU-minutes."]}}